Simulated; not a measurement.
{"material": "I4/mmm TiAl₃(001) on P4/mmm TiAlN₂(001) [rock salt (100)]", "family": "joints between two conductors", "design": {"substrate": "TiAlN2", "film": "TiAl3", "fit": 1}, "method": "One abrupt interface between two stoichiometric slabs in vacuum, at 0 K, with the film strained to the substrate. Indices are on the axes of each space group's standard setting. Each crystal was relaxed beforehand in r²SCAN+rVV10 in VASP. The learned potential PET-MAD ranked its faces and endings, and with D3 chose the arrangement, and but for magnetic metals and some other magnets set the film's thinning and inner displacements and each slab's far face, which DFT holds as they are. r²SCAN+rVV10 in our DFT code (PAW, 480 eV, dipole correction) relaxed up to 6 Å on each side of the interface, and the same atoms of each slab alone, for up to three pairs of endings. The values are those of the pair with the highest work of separation less the cost of its two cuts, which is the potential's less what the bare slabs gain in DFT.", "check_against_measurements": {"summary": "The works were compared with published values for 30 pairs. The 6 pairs of solid elements, whose values rest on estimated surface energies, were 0.27 J/m² off (root mean square), but the 24 of a metal on a carbide, nitride or boride, mostly measured as liquid drops and then raised by 28% (the median by which the solid metals' calculated surface energies exceed their liquids' measured surface tensions), were 1.3 J/m² too high on average, and their differences hardly beat predicting none (1.15 against 1.26 J/m²). The work functions of 41 faces, nearly all of elements, were 0.31 eV off, and 0.11 eV too low on average. Works between other compounds, and the distance, are unchecked. About a fifth of the library was added after this comparison: most of its magnets, ordered alloys and semimetals, every crystal of over 24 atoms, and those with Pr, Nd or a noble gas.", "properties": {"work of separation": {"bar": "missed, with an error in a change of 1.18 J/m², against a bar of 0.45 and 1.44 for predicting no change", "least_change_taken_as_resolved": "1.45 J/m²"}, "contact potential": {"bar": "missed, with an error in a change of 0.41 eV, against a bar of 0.30 and 0.82 for predicting no change", "least_change_taken_as_resolved": "0.45 eV"}}}, "warnings": ["Under this face, TiAlN₂'s ordered cell has planes with unlike shares of Al and Ti, where a random alloy's are alike. So its bare levels and the values belong to this ordering and ending, and needn't be the alloy's.", "TiAlN₂ is a small ordered cell, which stands for a crystal whose mixed atoms are usually disordered.", "Nothing tests how far the two crystals would react in time, or whether this interface could be grown. Other faces, endings or oxygen contents can give very different values."], "substrate": {"formula": "TiAlN2", "space_group": "P4/mmm", "lattice_lengths_A": [2.923, 2.923, 4.207], "face": "(001)", "cells_in_the_ending": 1, "outer_planes_before_relaxing": "TiN, AlN at 2.1 Å", "on_the_relaxed_bare_face": "each element's outermost atom lies at a depth of 0.0 Å for N, 0.0 Å for Ti and 2.1 Å for Al", "bare_work_function_eV": 1.64}, "film": {"formula": "TiAl3", "space_group": "I4/mmm", "lattice_lengths_A": [3.816, 3.816, 8.548], "face": "(001)", "cells_in_the_ending": 1, "outer_planes_before_relaxing": "TiAl, Al₂ at 2.1 Å", "on_the_relaxed_bare_face": "each element's outermost atom lies at a depth of 0.0 Å for Al and 0.1 Å for Ti", "note": "The lattice lengths are the unstrained crystal's, and the bare levels the strained film's.", "bare_work_function_eV": 4.29}, "fit": "5 cells of TiAl₃(001) on 9 of TiAlN₂(001), with [2-10] along [100], in 76.9 Å² and 168 atoms; the film is strained by +2.8% and +2.8% in the plane and −1.2% along its normal", "values": {"work_of_separation_J_per_m2": 2.82, "shortest_distance_across_A": 2.24, "contact_potential_eV": 2.64}, "standard_errors": {}, "definitions": {"work_of_separation_J_per_m2": "The energy to part the interface into two relaxed slabs, with the film still strained.", "shortest_distance_across_A": "The shortest distance between an atom of the substrate and one of the film.", "contact_potential_eV": "The film's work function less the substrate's, on the bare faces that join."}, "search": ["the learned potential PET-MAD, with D3's dispersion, relaxed 32 placings of 4 pairs of endings, and has a work of separation of 2.69 J/m² for this one", "TiAlN₂ ends, before relaxing and in one cell of its face, in TiN, AlN at 2.1 Å", "TiAl₃ ends, before relaxing and in one cell of its face, in TiAl, Al₂ at 2.1 Å", "TiAlN₂'s indices are on its ordered cell's axes, and its (001) is the (100) face of its parent rock salt"], "other_endings": ["in the same DFT with TiAlN₂ ending in AlN, TiN at 2.1 Å, which ranks 0.75 J/m² behind: contact potential +1.72 eV and work of separation 2.06 J/m², with a bare work function of 2.57 eV for TiAlN₂ and Al–N nearest across (its joined cell's furthest atom, of Al, moved 0.71 Å)", "in the same DFT with TiAl₃ ending in Al₂, TiAl at 2.1 Å, which ranks 0.97 J/m² behind: contact potential +2.68 eV and work of separation 1.87 J/m², with a bare work function of 4.32 eV for TiAl₃ and Al–N nearest across (its joined cell's furthest atom, of Ti, moved 0.34 Å)"], "bonding": "shortest distance across 2.24 Å (Al–N, the film's atom first); contacts within 1.17 times their covalent radii and 0.7 Å of both atoms' shortest: Al–N 5.2 per nm² at 2.24 Å, Ti–N 6.5 per nm² at 2.26–2.29 Å, Ti–Ti 15.6 per nm² at 2.74–2.96 Å, Al–Ti 16.9 per nm² at 2.74–2.90 Å", "structure": {"cell_A": [[8.77, 0.0, 0.0], [0.0, 8.77, 0.0], [0.0, 0.0, 38.4]], "symbols": "Al N Ti N Al N Ti N Al N Ti N Al N Ti N Al N Ti N Al N Ti N Al N Ti N Al N Ti N Al N Ti N Al N Ti N Al N Ti N Al N Ti N Al N Ti N Al N Ti N Al N Ti N Al N Ti N Al N Ti N Al N Ti N Al N Ti N Al N Ti N Al N Ti N Al N Ti N Al N Ti N Al N Ti N Al N Ti N Al N Ti N Al N Ti N Al Al Ti Al Al Al Ti Al Al Al Ti Al Al Al Ti Al Al Al Ti Al Al Al Ti Al Al Al Ti Al Al Al Ti Al Al Al Ti Al Al Al Ti Al Al Al Ti Al Al Al Ti Al Al Al Ti Al Al Al Ti Al Al Al Ti Al", "substrate_atoms": 108, "positions_from_the_learned_potential_A": [[8.77, 0.0, 7.65], [1.46, 1.46, 7.56], [1.46, 1.46, 9.72], [8.77, 8.77, 9.73], [0.0, 0.0, 11.81], [1.46, 1.46, 11.81], [1.45, 1.46, 13.9], [8.77, 0.0, 13.86], [8.77, 0.02, 16.03], [1.44, 1.47, 15.94], [1.47, 1.48, 18.11], [0.03, 0.02, 18.04], [8.77, 2.93, 7.65], [1.46, 4.39, 7.56], [1.46, 4.38, 9.72], [8.77, 2.92, 9.73], [0.0, 2.92, 11.81], [1.46, 4.39, 11.81], [1.46, 4.38, 13.9], [8.77, 2.92, 13.86], [8.75, 2.92, 16.03], [1.45, 4.39, 15.93], [1.45, 4.42, 18.11], [8.75, 2.94, 18.04], [8.77, 5.85, 7.65], [1.46, 7.31, 7.56], [1.46, 7.31, 9.72], [8.77, 5.85, 9.73], [0.0, 5.85, 11.81], [1.46, 7.31, 11.81], [1.46, 7.31, 13.9], [8.77, 5.85, 13.87], [0.0, 5.86, 15.96], [1.47, 7.32, 15.93], [1.5, 7.32, 18.11], [0.0, 5.87, 17.87], [2.92, 0.0, 7.65], [4.38, 1.46, 7.56], [4.38, 1.46, 9.72], [2.92, 8.77, 9.73], [2.92, 0.0, 11.81], [4.39, 1.46, 11.81], [4.4, 1.46, 13.9], [2.93, 0.0, 13.87], [2.94, 8.77, 15.96], [4.41, 1.45, 15.94], [4.38, 1.44, 18.11], [2.95, 8.77, 17.87], [2.92, 2.93, 7.65], [4.38, 4.39, 7.56], [4.38, 4.38, 9.72], [2.92, 2.92, 9.73], [2.92, 2.92, 11.81], [4.39, 4.39, 11.81], [4.39, 4.38, 13.9], [2.92, 2.92, 13.87], [2.91, 2.92, 15.96], [4.38, 4.38, 15.93], [4.35, 4.37, 18.11], [2.9, 2.92, 17.87], [2.92, 5.85, 7.65], [4.38, 7.31, 7.56], [4.38, 7.31, 9.72], [2.92, 5.85, 9.73], [2.92, 5.85, 11.81], [4.39, 7.31, 11.81], [4.39, 7.31, 13.9], [2.92, 5.85, 13.87], [2.93, 5.85, 16.0], [4.4, 7.3, 15.93], [4.4, 7.27, 18.11], [2.93, 5.84, 18.01], [5.85, 0.0, 7.65], [7.3, 1.46, 7.56], [7.31, 1.46, 9.72], [5.85, 8.77, 9.73], [5.85, 0.0, 11.81], [7.31, 1.46, 11.81], [7.31, 1.46, 13.9], [5.85, 0.0, 13.86], [5.87, 0.0, 16.03], [7.31, 1.46, 15.98], [7.31, 1.46, 18.32], [5.87, 8.75, 18.04], [5.85, 2.93, 7.65], [7.3, 4.39, 7.56], [7.31, 4.38, 9.72], [5.85, 2.92, 9.73], [5.85, 2.92, 11.81], [7.31, 4.39, 11.81], [7.31, 4.37, 13.9], [5.85, 2.92, 13.86], [5.85, 2.9, 16.03], [7.3, 4.36, 15.94], [7.29, 4.39, 18.11], [5.83, 2.9, 18.04], [5.85, 5.85, 7.65], [7.3, 7.31, 7.56], [7.31, 7.31, 9.72], [5.85, 5.85, 9.73], [5.85, 5.85, 11.81], [7.31, 7.31, 11.81], [7.31, 7.32, 13.9], [5.85, 5.84, 13.87], [5.85, 5.84, 15.96], [7.32, 7.33, 15.94], [7.33, 7.3, 18.11], [5.85, 5.82, 17.87], [6.43, 3.22, 30.84], [3.8, 4.1, 30.84], [4.68, 2.34, 28.85], [5.55, 4.97, 28.77], [3.8, 4.09, 26.72], [6.43, 3.21, 26.72], [5.56, 4.99, 24.61], [4.67, 2.37, 24.65], [6.49, 3.32, 22.66], [3.85, 4.11, 22.45], [5.88, 8.34, 20.23], [5.86, 5.68, 20.02], [8.18, 8.48, 30.84], [5.55, 0.59, 30.84], [6.43, 7.6, 28.85], [7.31, 1.46, 28.77], [5.55, 0.58, 26.72], [8.19, 8.48, 26.72], [7.31, 1.46, 24.65], [6.4, 7.59, 24.65], [8.12, 8.37, 22.67], [5.45, 0.64, 22.66], [8.75, 3.34, 20.23], [7.31, 1.46, 21.12], [2.92, 1.46, 30.84], [0.29, 2.34, 30.84], [1.17, 0.59, 28.85], [2.05, 3.22, 28.77], [0.29, 2.34, 26.72], [2.92, 1.46, 26.72], [2.07, 3.21, 24.61], [1.18, 0.56, 24.65], [2.92, 1.46, 22.56], [0.39, 2.28, 22.67], [2.93, 5.85, 20.28], [2.77, 2.91, 20.02], [4.68, 6.73, 30.84], [2.05, 7.6, 30.84], [2.92, 5.85, 28.85], [3.8, 8.48, 28.77], [2.04, 7.6, 26.72], [4.68, 6.72, 26.72], [3.78, 8.48, 24.61], [2.92, 5.85, 24.56], [4.66, 6.77, 22.45], [1.99, 7.58, 22.45], [5.43, 2.89, 20.23], [3.08, 0.01, 20.02], [1.17, 4.97, 30.84], [7.31, 5.85, 30.84], [8.19, 4.09, 28.85], [0.29, 6.73, 28.77], [7.31, 5.84, 26.72], [1.17, 4.97, 26.72], [0.29, 6.7, 24.61], [8.21, 4.1, 24.65], [1.19, 4.91, 22.45], [7.31, 5.85, 22.56], [0.42, 0.03, 20.23], [8.75, 6.0, 20.02]], "relaxed_positions_A": [[8.77, 0.0, 7.65], [1.46, 1.46, 7.56], [1.46, 1.46, 9.72], [8.77, 8.77, 9.73], [0.0, 0.0, 11.81], [1.46, 1.46, 11.81], [1.42, 1.46, 13.9], [8.78, -0.0, 13.87], [8.77, 0.02, 16.1], [1.43, 1.47, 15.97], [1.46, 1.49, 18.22], [0.02, 0.02, 18.08], [8.77, 2.93, 7.65], [1.46, 4.39, 7.56], [1.46, 4.38, 9.72], [8.77, 2.92, 9.73], [0.0, 2.92, 11.81], [1.46, 4.39, 11.81], [1.47, 4.4, 13.91], [8.77, 2.93, 13.87], [8.75, 2.92, 16.1], [1.45, 4.4, 15.97], [1.45, 4.43, 18.22], [8.75, 2.95, 18.08], [8.77, 5.85, 7.65], [1.46, 7.31, 7.56], [1.46, 7.31, 9.72], [8.77, 5.85, 9.73], [0.0, 5.85, 11.81], [1.46, 7.31, 11.81], [1.48, 7.3, 13.91], [8.75, 5.85, 13.88], [-0.0, 5.86, 16.01], [1.47, 7.32, 15.97], [1.5, 7.32, 18.22], [-0.0, 5.88, 17.92], [2.92, 0.0, 7.65], [4.38, 1.46, 7.56], [4.38, 1.46, 9.72], [2.92, 8.77, 9.73], [2.92, 0.0, 11.81], [4.39, 1.46, 11.81], [4.43, 1.46, 13.9], [2.93, 0.02, 13.88], [2.94, 8.77, 16.01], [4.42, 1.46, 15.97], [4.39, 1.44, 18.22], [2.96, 8.77, 17.92], [2.92, 2.93, 7.65], [4.38, 4.39, 7.56], [4.38, 4.38, 9.72], [2.92, 2.92, 9.73], [2.92, 2.92, 11.81], [4.39, 4.39, 11.81], [4.37, 4.4, 13.91], [2.92, 2.91, 13.88], [2.91, 2.92, 16.01], [4.37, 4.37, 15.97], [4.34, 4.37, 18.22], [2.89, 2.92, 17.92], [2.92, 5.85, 7.65], [4.38, 7.31, 7.56], [4.38, 7.31, 9.72], [2.92, 5.85, 9.73], [2.92, 5.85, 11.81], [4.39, 7.31, 11.81], [4.38, 7.29, 13.91], [2.92, 5.85, 13.87], [2.92, 5.85, 16.07], [4.4, 7.3, 15.97], [4.4, 7.27, 18.22], [2.92, 5.85, 18.06], [5.85, 0.0, 7.65], [7.3, 1.46, 7.56], [7.31, 1.46, 9.72], [5.85, 8.77, 9.73], [5.85, 0.0, 11.81], [7.31, 1.46, 11.81], [7.31, 1.46, 13.91], [5.84, -0.01, 13.87], [5.87, 0.0, 16.1], [7.31, 1.46, 16.01], [7.31, 1.46, 18.43], [5.87, 8.75, 18.08], [5.85, 2.93, 7.65], [7.3, 4.39, 7.56], [7.31, 4.38, 9.72], [5.85, 2.92, 9.73], [5.85, 2.92, 11.81], [7.31, 4.39, 11.81], [7.31, 4.34, 13.9], [5.84, 2.93, 13.87], [5.85, 2.9, 16.1], [7.3, 4.35, 15.97], [7.28, 4.38, 18.22], [5.82, 2.9, 18.08], [5.85, 5.85, 7.65], [7.3, 7.31, 7.56], [7.31, 7.31, 9.72], [5.85, 5.85, 9.73], [5.85, 5.85, 11.81], [7.31, 7.31, 11.81], [7.31, 7.35, 13.9], [5.86, 5.84, 13.88], [5.85, 5.83, 16.01], [7.31, 7.34, 15.97], [7.33, 7.31, 18.22], [5.85, 5.81, 17.92], [6.43, 3.22, 30.96], [3.8, 4.1, 30.96], [4.68, 2.34, 28.98], [5.55, 4.97, 28.9], [3.8, 4.09, 26.85], [6.43, 3.22, 26.85], [5.55, 4.98, 24.74], [4.67, 2.36, 24.78], [6.48, 3.31, 22.79], [3.86, 4.1, 22.55], [5.88, 8.35, 20.3], [5.83, 5.67, 20.16], [8.18, 8.48, 30.96], [5.55, 0.59, 30.96], [6.43, 7.6, 28.98], [7.31, 1.47, 28.9], [5.55, 0.58, 26.85], [8.18, 8.48, 26.85], [7.31, 1.46, 24.79], [6.41, 7.59, 24.78], [8.13, 8.39, 22.79], [5.46, 0.64, 22.79], [8.74, 3.34, 20.3], [7.31, 1.46, 21.22], [2.92, 1.47, 30.96], [0.29, 2.34, 30.96], [1.17, 0.59, 28.98], [2.05, 3.22, 28.9], [0.29, 2.34, 26.85], [2.92, 1.46, 26.85], [2.06, 3.22, 24.74], [1.18, 0.56, 24.78], [2.92, 1.46, 22.73], [0.38, 2.28, 22.79], [2.92, 5.85, 20.35], [2.75, 2.94, 20.16], [4.67, 6.73, 30.96], [2.04, 7.61, 30.96], [2.92, 5.85, 28.98], [3.8, 8.48, 28.9], [2.04, 7.6, 26.85], [4.68, 6.72, 26.85], [3.79, 8.48, 24.74], [2.92, 5.85, 24.66], [4.67, 6.78, 22.55], [1.98, 7.6, 22.55], [5.43, 2.89, 20.3], [3.1, -0.01, 20.16], [1.17, 4.97, 30.96], [7.31, 5.85, 30.96], [8.19, 4.09, 28.98], [0.29, 6.73, 28.9], [7.3, 5.85, 26.85], [1.17, 4.97, 26.85], [0.29, 6.71, 24.74], [8.21, 4.1, 24.78], [1.17, 4.91, 22.55], [7.31, 5.85, 22.73], [0.42, 0.03, 20.3], [8.78, 6.03, 20.16]], "largest_force_eV_per_A": 0.044}, "run_times": ["structure search with the learned potential PET-MAD and D3 (168 atoms): 388 s on 16 vCPUs (AMD EPYC).", "r²SCAN+rVV10 relaxation of a slab in our DFT code, 7 runs (60 to 168 atoms): 27 to 627 s each on 16 vCPUs (AMD EPYC, Intel Xeon).", "r²SCAN+rVV10 single point of a slab in our DFT code, 7 runs (60 to 168 atoms): 39 to 325 s each on 16 vCPUs (AMD EPYC, Intel Xeon)."]}